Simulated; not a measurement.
{"formula": "MnP2S6", "space_group": "C2", "property": "lattice thermal conductivity", "of": {"temperature_K": 300}, "method": {"name": "the phonons' Boltzmann equation with three-phonon, four-phonon and isotope scattering but none by spins, and wave-like tunnelling between branches, on forces from r²SCAN+rVV10", "program": "The DFT code, phono3py 4.13 and FourPhonon 1.3, with our own scripts for the force constants", "known_error": "In our test of r²SCAN+rVV10 near 300 K on 14 crystals of layers or chains, and none of molecules, it was typically a factor of 1.4 from the measured value, and mostly too high. None of those was a metal or a magnet, or held hydrogen."}, "notes": ["The crystal is taken as perfectly ordered, and any mixing of its elements on one kind of site, as in a solid solution, would usually lower the conductivity, and greatly if their masses differ widely.", "The conductivity is a mean over directions, for the perfect lattice as it is at 0 K, whether or not that survives to this temperature.", "Across weak bonds the value is the least sure: in three layered crystals, other random supercells moved it by 11 to 24%, and the ratio of the best direction to the worst by up to 37%.", "The forces are those of the antiferromagnetic state that was calculated, at 0 K. Heat that the spins carry is left out, and so is their scattering of phonons. That scattering would lower the lattice's part, above all where the spins are disordered. In our test at 300 K, MnF₂, MnO and MnTe, and NiO and Fe₂O₃ with a U, came out at 0.7 to 1.4 times their measured conductivities, but Cr₂O₃ at 3.4 times.", "The strongest bonds set the cubic forces' share, which says little of a loosely held atom.", "The carriers' medians are weighted by the heat that each mode carries, and that of the free path needn't be the product of the other two. These medians follow whichever modes still carry the heat, so more scattering can raise them.", "The carriers' speed along a direction is only its part that way, and the figures that name no direction are of the mean.", "Branches are counted from the lowest at each wavevector.", "The phonons' mesh has 990 wavevectors, and a listed mode's share of the heat is that of all its equivalent wavevectors together. The modes nearest Γ also stand for the longer waves that the mesh misses, so their shares, and those of the lowest frequencies, depend on the mesh.", "Tunnelling between branches is in the conductivity, and is left out of the shares of the heat and of the medians.", "The grains' walls are taken to scatter every phonon. The values by axis within one grain include tunnelling.", "An element's sites are numbered in the order in which the structure lists them.", "The heat capacity and the diffusivity too are the vibrations' alone.", "Wavevectors q are in the reciprocal axes of the conventional cell.", "The remaining notes are on the crystal's structure and ground state.", "Without a U, the gap in r²SCAN+rVV10 of a compound with moments on an open d shell can be several times too narrow.", "r²SCAN+rVV10 can choose the wrong magnetic order, or give one to a crystal that really has none."], "caution": "Some of these results are doubtful; see the notes after them.", "structure": {"cell": {"a": 5.838, "b": 10.119, "c": 6.648, "beta": 106.48}, "sites": [["Mn", "2a", 0, 0, 0], ["P", "4c", 0.0549, 0.6671, 0.1684], ["S", "4c", 0.2249, 0.8428, 0.247], ["S", "4c", 0.231, 0.0057, 0.7564], ["S", "4c", 0.2418, 0.1523, 0.2439]], "relaxed_in": "r²SCAN+rVV10", "starting_structure": "a calculated one from the Alexandria database"}, "values": {"conductivity_W_per_m_K": 10, "conductivity_by_axis_W_per_m_K": {"a": 14, "b": 13, "c": 3.4}, "principal_conductivities_W_per_m_K": [2.3, 13, 14], "isotopically_pure_conductivity_W_per_m_K": 10, "conductivity_in_100_nm_grains_W_per_m_K": 5.6, "conductivity_by_axis_within_one_100_nm_grain_W_per_m_K": {"a": 7.9, "b": 7.6, "c": 1.8}, "frequency_below_which_heat_is_carried_in_100_nm_grains_cm-1": {"50%": 71, "90%": 149}, "percent_of_heat_by_the_lowest_three_branches_in_100_nm_grains": 81, "lattice_thermal_diffusivity_mm2_per_s": 6.0, "isochoric_heat_capacity_MJ_per_m3_K": 1.67, "heat_carriers": {"median_free_path_nm": 71, "median_speed_km_per_s": 3.1, "median_lifetime_ps": 20, "percent_of_heat_capacity_that_carries_half_the_heat": 1.5}, "heat_carriers_along_the_best_direction": {"median_speed_km_per_s": 2.9, "median_lifetime_ps": 19, "percent_of_heat_capacity_that_carries_half_the_heat": 0.88}, "heat_carriers_along_the_worst_direction": {"median_speed_km_per_s": 1.9, "median_lifetime_ps": 37, "percent_of_heat_capacity_that_carries_half_the_heat": 0.2}, "frequency_below_which_heat_is_carried_cm-1": {"50%": 56, "90%": 121}, "percent_of_heat_by_frequency_cm-1": {"0 to 20": 3, "20 to 40": 27, "40 to 60": 25, "60 to 80": 18, "80 to 100": 9, "100 to 120": 8, "120 to 140": 4, "140 to 160": 1, "160 to 180": 2, "over 180": 3}, "percent_of_heat_by_branch": {"1": 19, "2": 30, "3": 40, "4": 3, "5": 1, "6": 1, "7 to 27": 6}, "modes_that_carry_the_most_heat": [{"branch": 3, "at": "q = (0, 1/5, 1/9)", "equivalent_wavevectors": 4, "frequency_cm-1": 39, "speed_km_per_s": 5.5, "lifetime_ps": 50, "percent_of_heat": 2.3}, {"branch": 3, "at": "q = (1/11, 0, 0)", "equivalent_wavevectors": 2, "frequency_cm-1": 30, "speed_km_per_s": 5.6, "lifetime_ps": 90, "percent_of_heat": 2.1}, {"branch": 3, "at": "q = (1/11, 0, −1/9)", "equivalent_wavevectors": 2, "frequency_cm-1": 31, "speed_km_per_s": 5.5, "lifetime_ps": 84, "percent_of_heat": 2.0}, {"branch": 3, "at": "q = (0, 1/5, 0)", "equivalent_wavevectors": 2, "frequency_cm-1": 38, "speed_km_per_s": 5.7, "lifetime_ps": 57, "percent_of_heat": 1.8}, {"branch": 3, "at": "q = (1/11, 1/5, 0)", "equivalent_wavevectors": 4, "frequency_cm-1": 47, "speed_km_per_s": 5.4, "lifetime_ps": 39, "percent_of_heat": 1.7}, {"branch": 3, "at": "q = (1/11, 1/5, −1/9)", "equivalent_wavevectors": 4, "frequency_cm-1": 48, "speed_km_per_s": 5.3, "lifetime_ps": 37, "percent_of_heat": 1.5}, {"branch": 2, "at": "q = (1/11, 0, 0)", "equivalent_wavevectors": 2, "frequency_cm-1": 18, "speed_km_per_s": 3.5, "lifetime_ps": 150, "percent_of_heat": 1.4}, {"branch": 3, "at": "q = (1/11, 1/5, 1/9)", "equivalent_wavevectors": 4, "frequency_cm-1": 49, "speed_km_per_s": 5.2, "lifetime_ps": 38, "percent_of_heat": 1.3}], "heat_capacity_weighted_anharmonic_linewidth_percent_of_frequency": 0.71, "cubic_forces_at_classical_thermal_displacements_percent_of_harmonic": 16, "four_phonon_percent_of_heat_carrying_phonons_scattering": 6, "tunnelling_percent_of_conductivity": 1}, "ground_state": {"method": "r²SCAN+rVV10", "program": "dft", "energy_above_hull_meV_per_atom": 40, "magnetic_order": "antiferromagnetic", "kind_of_order_is_decided_in_this_method": false}, "notes_on_the_results": {"notes": ["The force constants were fitted to the forces in 78 randomly displaced supercells, without the long-range forces of Born charges, which couldn't be calculated.", "The direction of the lowest principal value lies 1° from the normal to a and b.", "The conductivity would be 7% higher without four-phonon scattering, and 4% lower in the relaxation-time approximation.", "Our own correction for the longest sound waves, which phono3py's mesh samples poorly, gives 10% of the conductivity.", "By the fitted force constants, the lowest optical mode at Γ is 107 cm⁻¹, with 93% of its kinetic energy on S (45% on S2 and 39% on S3); and the lowest mode of the waves that double the cell, at q = (0, 0, 1/2), is 26 cm⁻¹, moving the atoms mostly along b, with 62% of its kinetic energy on S (21% on S2 and 21% on S3), 20% on P and 18% on Mn. Under 40 cm⁻¹ the fit can be off by tens of cm⁻¹, and can hide a weak instability. A mode can be low because its atoms are heavy, so these shares needn't show which atom is held most loosely.", "A separate calculation of its harmonic spectrum, by frozen waves, found no imaginary mode at its own wavevectors.", "The remaining notes are on the crystal's structure and ground state.", "The magnetic order is undecided, since the lowest states are too close to rank with confidence.", "The gap depends on the order: in r²SCAN+rVV10 and on the same k-points, another state, with a net moment of 3.0 μB per formula unit, has a gap that is 0.14 eV narrower."]}, "run_times": {"this_property": ["Drawing of randomly displaced supercells: 2 s on 4 vCPUs (Intel Xeon).", "r²SCAN+rVV10 single point, 82 runs (spin-polarised): from 16 s (54 atoms, 2×2×2 k-mesh) to 55 s (90 atoms, 2×2×2 k-mesh) on 16 vCPUs (AMD EPYC), summing to 39 min.", "PBEsol+U single point, 12 runs (18 atoms, spin-polarised): from 9 s (16 k-points, light settings) to 23 s (30 k-points) on 4 vCPUs (AMD EPYC), summing to 3.0 min.", "PBEsol+U single point (18 atoms, 128 k-points, spin-polarised): 15 s on 16 vCPUs (AMD EPYC).", "PBEsol+U search for the lowest filling of the orbitals, 2 runs (18 atoms, 9 k-points, spin-polarised, light settings): 7 to 20 s each on 4 vCPUs (AMD EPYC).", "PBEsol+U relaxation, 2 runs (18 atoms, spin-polarised): 23 s (120 k-points, 2 steps) and 26 s (50 k-points, 11 steps) on 16 vCPUs (AMD EPYC).", "PBEsol+U single point with band energies, 3 runs (18 atoms, 120 k-points, spin-polarised): from 21 s (bands at 34 k-points) to 34 s (bands at 122 k-points) on 16 vCPUs (AMD EPYC), summing to 79 s.", "phono3py and FourPhonon, phonon Boltzmann transport with three-phonon scattering and randomly sampled four-phonon processes, after a fit of force constants to given forces (9 atoms, 990 three-phonon q-points): 7.5 min on 16 vCPUs (Intel Xeon).", "Together these used 13 vCPU-hours."]}}